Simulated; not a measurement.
{"formula": "Al2Se3", "space_group": "Cc", "property": "point defect", "of": {"defect": "Si on Al's site", "site": ["Al", "4a", 0.1589, 0.4035, 0.4879]}, "method": {"name": "r²SCAN supercell at one k-point, searched from several starting structures in PBEsol, corrected for its size, and set against HSE06's band edges", "program": "VASP 6.6.1, with our DFT code for the band edges and the permittivity, and pydefect 0.10.1 for the correction"}, "notes": ["The remaining notes are on the crystal's structure and ground state.", "The gap in r²SCAN is typically 20 to 30% too narrow, by our tests."], "caution": "Some of these results are doubtful; see the notes after them.", "structure": {"cell": {"a": 11.824, "b": 6.78, "c": 7.392, "beta": 121.09}, "sites": [["Al", "4a", 0, 0.0657, 0], ["Al", "4a", 0.1589, 0.4035, 0.4879], ["Se", "4a", 0.0292, 0.4139, 0.1035], ["Se", "4a", 0.2021, 0.0889, 0.6288], ["Se", "4a", 0.3628, 0.4112, 0.1152]], "relaxed_in": "r²SCAN", "starting_structure": "a measured one from the Crystallography Open Database"}, "values": {"host_band_gap_eV": 2.89, "stable_charges": [1, -1], "transition_levels": [{"charges": "+1/-1", "above_valence_band_eV": 1.69, "below_conduction_band_eV": 1.21}], "formation_energy_with_fermi_level_at_valence_band_top_eV": {"+1": -0.29, "0": 1.52, "-1": 3.07}, "formation_energy_with_fermi_level_in_mid_gap_eV": 1.15, "growth_for_these_energies": {"favours_the_defect": "most", "chemical_potentials_from_elements_at_0_K_eV": {"Si": 0.0, "Al": -1.35}, "in_equilibrium_with": ["elemental Si", "solid SiSe₂ from the Materials Project"]}, "capture_of_a_carrier": {"charge_before": -1, "captures": "hole", "zero_phonon_line_eV": 1.55, "relaxation_energy_eV": 0.78, "mean_phonon_energy_meV": null, "huang_rhys_factor": null, "classical_barrier_to_nonradiative_capture_eV": null, "emission_peak_if_radiative_eV": 0.77, "emission_width_at_300_K_eV": 0.49}}, "ground_state": {"method": "r²SCAN", "program": "our DFT code", "energy_above_hull_meV_per_atom": 0, "magnetic_order": "none"}, "notes_on_the_results": {"notes": ["Charges from +1 to −1 were calculated, in a supercell of 50 atoms whose images lie 10.2 Å apart. There, at one mean-value k-point, away from Γ, VASP relaxed 13 defect structures with PBEsol, and then, with r²SCAN, the best at each charge that the defect held. A relaxation stops, often at its first step in the second functional, once it is predicted to gain under 4 meV more in the first or 8 meV in the second, and that gain is counted. One that runs out of steps may have up to 50 meV left. The size correction (after Kumagai and Oba) uses a static permittivity of 7.2 to 10.3 by axis. Of two sites it is on the one that is lowest at a charge of +1, by 0.01 eV in PBEsol. Its other charges were started only there, and on another site its levels may differ.", "Aligned by the mean electrostatic potential, HSE06's valence-band top lies 0.35 eV below r²SCAN's, and its conduction-band bottom 0.03 eV above r²SCAN's, whose gap is 2.51 eV with the supercell's settings. Unless it is said below, a deep level stays put while those edges move, so its depth changes by that edge's shift.", "The level (+1/−1) takes more than one electron at once (negative U), and there the charge 0 lies 0.13 eV higher.", "At a charge of +1, it has 4 Se at 2.22 to 2.34 Å, where Al had 4 Se at 2.31 to 2.44 Å. At a charge of −1, it has 3 Se at 2.32 to 2.66 Å, where Al had 4 Se at 2.31 to 2.44 Å (of which 1 Se is now 4.23 Å away), and lies 1.8 Å off the site.", "At a charge of −1 the defect can capture a hole from the valence-band top, which frees 1.55 eV. The atoms then rearrange, by 10.7 amu^½ Å in mass-weighted distance, and give 0.78 eV to phonons, so the emission peaks at 0.77 eV. Of that relaxation, 0.11 eV is the correction for the cell's size, mostly for the ions' polarisation beyond it. The motion and its forces are only those within the cell. An atom moves by 1.5 Å or more, so that distance is too long if a like site lies nearer. By the forces that set off that motion, the phonons' mean energy is 22 meV, and so the Huang–Rhys factor is 35. That makes the band 0.31 eV wide at half its height in the cold, and 0.49 eV at 300 K. The two states' parabolas cross 0.19 eV up, which is the classical barrier to capture without light. Any error in HSE06's gap passes into these energies. This capture is at the level (0/−1), 1.55 eV above the valence-band top and 1.34 eV below the conduction-band bottom. That isn't among the levels above, since the state at a charge of 0 misses being stable by 0.13 eV where it comes nearest. In that state, with one unpaired electron and 82% of the atoms' spin on one Si and three Se, it has 4 Se at 2.28 to 2.51 Å, where Al had 4 Se at 2.31 to 2.44 Å. One pair of parabolas doesn't describe so long a move, so the phonons' energy, the Huang–Rhys factor and the barrier can't be trusted. In our tests in GaN, this method's emission peaks were 0.15 to 0.9 eV too low.", "With the Fermi level less than 0.29 eV above the valence-band top its energy is below zero, so it would form until it had pushed the Fermi level back.", "Only the nearest neighbours are listed, so longer bonds may be left out. HSE06 often makes so wide a gap too narrow, by a few tenths of an eV or, in the widest, by over 2 eV, so levels may lie further from one edge or both than is given, and one just inside the true gap may be missed. The edges' error also passes into the formation energies of charged states, and of those with a shallow or localised carrier."], "on_the_method": {"known_error": "Twenty donors' levels were 0.15 eV from measured ones on average, but the seven deeper than 0.1 eV were 0.4 off and the worst 1.4; formation energies were 0.5 eV off for Schottky and Frenkel pairs, nearly all in halides, and a like calculation of neutral oxygen vacancies was 0.8 eV off."}}, "run_times": {"this_property": ["Our DFT code, r²SCAN single point (10 atoms, 36 k-points): 8 s on 4 vCPUs (AMD EPYC).", "Our DFT code, HSE06 single point with band energies (10 atoms, 36 k-points, bands at 5 k-points): 94 s on 16 vCPUs (AMD EPYC).", "Our DFT code, r²SCAN single point with band energies (10 atoms, 75 k-points, bands at 4 k-points): 13 s on 4 vCPUs (AMD EPYC).", "Our DFT code, r²SCAN DFPT Γ-point phonons, permittivity and Born charges with their ground state (10 atoms, 60 k-points, further k-points of its own for the field's response): 46 s on 16 vCPUs (AMD EPYC).", "pydefect, finite-size charge corrections, 13 runs: 2 to 3 s each on 4 vCPUs (AMD EPYC), summing to 27 s.", "Its runs, timed or not, include those on the perfect crystal, and any on an element, but not those behind its hull of competing phases."]}}